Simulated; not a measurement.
{"formula": "K2Mn3Cl8", "space_group": "C2/m", "property": "band gap", "method": {"name": "HSE06, without phonons or spin–orbit coupling", "program": "dft"}, "notes": ["Whether the gap is direct is judged in the zone of the magnetic cell, which is twice as large as the crystal's primitive cell and folds its bands.", "Excitations within a partly filled d shell can absorb light far below this gap.", "The remaining notes are on the crystal's structure and ground state.", "r²SCAN+U+rVV10 can choose the wrong magnetic order, or give one to a crystal that really has none."], "structure": {"cell": {"a": 14.82, "b": 7.557, "c": 6.522, "beta": 107.93}, "sites": [["K", "4i", 0.2637, 0, 0.8322], ["Mn", "2a", 0, 0, 0], ["Mn", "4h", 0, 0.2608, 0.5], ["Cl", "4i", 0.0992, 0, 0.401], ["Cl", "4i", 0.3918, 0, 0.5482], ["Cl", "8j", 0.0981, 0.2325, 0.8916]], "relaxed_in": "r²SCAN+U+rVV10 (U = 1.7 eV on Mn)", "starting_structure": "a calculated one from the Alexandria database"}, "values": {"band_gap_eV": 5.12, "gap_type": "direct", "least_direct_gap_eV": 5.12, "sizes_of_the_largest_moments_within_atomic_spheres_μB": {"Mn": 4.49}}, "ground_state": {"method": "r²SCAN+U+rVV10", "program": "dft", "energy_above_hull_meV_per_atom": 25, "band_gap_eV": 4.3, "magnetic_order": "antiferromagnetic"}, "notes_on_the_results": {"on_the_method": {"known_error": "We have no test on such salts of divalent manganese, and in our tests on ten ionic halides without moments, to which it gave 4 to 6 eV, HSE06 was 1.1 to 2.6 eV narrower than the measured band gap."}}, "run_times": {"this_property": ["HSE06 single point with band energies (26 atoms, 12 k-points, bands at 6 k-points, spin-polarised): 57 s on 32 vCPUs (Intel Xeon)."]}}